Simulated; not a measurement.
{"property": "capture of carriers at a defect's level", "host": "wurtzite GaN", "formula": "GaN", "space_group": "P6_3mc", "defect": "O on a site of N next to an interstitial N", "symbol": "O_N–N_i", "level": "(-1/-2)", "method": "Every value is calculated by DFT, and not measured, in our plane-wave PAW DFT code. Each is under its method's name: the screened hybrid HSE06; DD-r²SCAN, which is r²SCAN with a share of 1/ε∞ = 0.184 of unscreened exact exchange; the middle-range hybrid HISS; or plain r²SCAN, whose gap is too narrow. The cell has 156 sites, on r²SCAN's lattice, with one mean-value k-point and smooth cutoffs centred on 510 eV (HSE06 and HISS) and 540 eV (DD-r²SCAN and r²SCAN). Each charge's start came from a search of many sites, shapes and spins in r²SCAN and HSE06, on an earlier build, or from further HSE06 relaxations that bettered it. HSE06 relaxed those starts. To find two states that a downhill path joins, one charge's structure is then given the other charge and relaxed. Each method relaxed both states at those spins, and followed each along the line through the minima, with closed shells kept unpolarised. Lower electronic states were searched for at both minima's structures, and not at the other points. The points take a looser SCF tolerance than the default, which moved a test's energy by under 0.2 meV. Where the carrier leaves its orbital on the defect, the difference of the two curves is extended as a straight line. Levels have Kumagai and Oba's correction (Phys. Rev. B 89, 195205), and count from that method's own band edges. The ions beyond the cell are added, as a second vibration that a point charge displaces, to the relaxation energies, Huang–Rhys factors, light, barriers and cross-sections. Cross-sections follow Alkauskas, Yan and Van de Walle (Phys. Rev. B 90, 075202), on each method's anharmonic curves. All take HSE06's electron–phonon coupling with the bands within 26 meV of the edge, uncorrected for the cell's charge, and a point charge's Sommerfeld factor at HSE06's harmonic mean mass. That analysis is by our own code. There is no spin–orbit coupling, dispersion term, vibrational entropy or narrowing of the gap by vibrations.", "lab_check": {"result": "This kind missed most of the marks that were set before it was compared with measurements. Only its levels passed. The figures are HSE06's, mostly for Si, Ge and GaN, and no gate oxide or silicon nitride was checked.", "levels": "Passed in HSE06 and DD-r²SCAN, and missed in the other two. 55 of 57 were found, and missed by 0.13 eV on average (10% of the gap), and by up to 0.67. DD-r²SCAN's missed by 0.13, HISS's by 0.18 and r²SCAN's by 0.28. Differences within a host missed by 0.14 eV, which is 90% of their mean size, though those over 0.2 eV had the right sign in 93% of pairs. The only three in oxides (Ga₂O₃ and ZnO) were all about 0.4 eV too shallow (34 to 71% of their depth). HSE06's gaps of GaN and AlN are 8% too narrow, and the other hybrids' 5 to 16% too wide. Oxides' gaps may be further off.", "relaxation_energies": "Missed. 20 were too large by 0.17 eV on average (53% of the measured mean), as an offset and not a factor, and the other hybrids' were larger still. In GaN about 0.07 eV of that comes from how the measured ones are defined. Changes within a host were good to 28%, and those over 0.1 eV had the right sign in 96% of pairs. Ten phonon energies were 37% too low, largely as they leave out the ions beyond the cell.", "light": "Missed. All 16 energies were too low, by 0.45 eV on average (17%; DD-r²SCAN's missed by 12% and HISS's by 11%) and by up to 1.3 in ZnO, though changes over 0.2 eV within a host all had the right sign. Ten widths in GaN were within 11% on average, but their order was unreliable.", "cross_sections": "Missed badly. 30 of 44 got a value. The 16 that release under three times their relaxation energy were off by a median factor of 10, and by up to 10⁵. The other 14 were off by a median factor of about 6,000, and by up to 10¹⁰ or more, nearly all too low, as were all 7 at attractive centres.", "barriers": "Missed. The cross-sections' own had a value for only 11, which missed by 0.02 eV on average, or as much as their size. Of the 16 classical barriers on the curves, 8 were under 0.1 eV, and the rest were 0.12 to 2.3 eV. So a high barrier or a small cross-section here doesn't show that the real capture is slow."}, "known_error": "A random sample, of 69 levels of 25 defects, was repeated in HSE06 in a cell about twice as large, at one k-point. In gaps over 2 eV the levels moved by 0.3% of the gap on average, the relaxation energies by 1.5% of their mean and the barriers by 5% of theirs. In narrower gaps those were 1.3%, 7% and 27%, the last mostly in a few cases. Cross-sections typically moved under twofold, but at worst by over 10⁵ (in Ge). By the later, fuller set of those repeats, about one in nine distances between the minima, and one in seven Huang–Rhys factors, moved by 10% or more. Searching 26 crossings in all coordinates changed their barriers by about 20% of their mean, and lowered 5 by over 0.1 eV. In a small cell, VASP's HSE06 repeated 172 sums of the two relaxation energies to 0.3% of their mean in the wider gaps, and to 0.5% in the narrower. In one more it ended in another electronic state, and was 55% higher. A barrier that rests on an extended curve is rough. Searching 61 defects again, with three times the random moves, found a lower state at 7 of their 183 stable charges (4%).", "definitions": "Q is the mass-weighted distance along the straight line from the higher charge's minimum (x = 0) to the lower's (x = 1). A charge's relaxation energy is its energy at the other's structure above its own minimum. Its phonon energy is from the cell's curvature along Q about that minimum, and its Huang–Rhys factor counts the phonons in its relaxation. A barrier on the curves is the least classical energy at which the two states meet, with the carrier at its band's edge. Tunnelling or a crossing off the line can make a real activation energy far lower, and a repulsive centre's field adds to it. Marcus's is (released − λ)²/4λ, for the mean relaxation energy λ, where the two are within twofold. A capture is inverted if it releases more than the final charge's relaxation energy. Light's energies are vertical ones, between the level and that band's edge. They're given where they lie in the gap and both charges keep the carrier on the defect, and don't show that it glows. A width is at half height, for a Gaussian. It takes one vibration along the line for all those in the cell, and so is narrower than they would give wherever soft and stiff ones both take part. A cross-section is for direct capture by many phonons alone, into one final structure, and is the coefficient over √(3kT/m), with the density-of-states mass. It leaves out capture through excited or hydrogen-like states, other vibrations, Auger capture and light, so a real one can be far larger. The carrier is taken to be in its band, though many oxides trap holes by themselves. A host's atom between the sites, with an empty site beside it, has sometimes just swung aside by about 1 Å, with its bonds whole. A small v is a vacancy.", "notes_with_values_in_HSE06_unless_they_name_another_method": ["Some of these results are doubtful; see the notes after them."], "band_gap_eV": {"HSE06": 3.21, "DD-r²SCAN": 3.69, "HISS": 4.06, "r²SCAN": 2.36}, "level_above_valence_band_eV": {"HSE06": 1.8, "DD-r²SCAN": 2.05, "HISS": 2.13, "r²SCAN": 1.34}, "distance_between_the_minima_u½Å": {"HSE06": 2.65, "DD-r²SCAN": 2.72, "HISS": 2.99, "r²SCAN": 2.4}, "longest_move_of_an_atom_Å": {"HSE06": 0.23, "DD-r²SCAN": 0.25, "HISS": 0.32, "r²SCAN": 0.18}, "part_of_each_relaxation_energy_from_ions_beyond_the_cell_eV": 0.14, "states": [{"charge": -1, "net_spin_μB": 1, "structure_in_HSE06": "One O lies between the sites, with 3 Ga at 1.88 to 1.99 Å and 4 N at 2.22 to 2.43 Å.", "relaxation_energy_eV": {"HSE06": 0.78, "DD-r²SCAN": 0.81, "HISS": 0.92, "r²SCAN": 0.62}, "phonon_energy_meV": {"HSE06": 30, "DD-r²SCAN": 30, "HISS": 30, "r²SCAN": 29}, "Huang_Rhys_factor": {"HSE06": 23.0, "DD-r²SCAN": 24.0, "HISS": 27.0, "r²SCAN": 18.0}}, {"charge": -2, "net_spin_μB": 0, "structure_in_HSE06": "One O lies between the sites, with 3 Ga at 1.88 Å and 3 N at 2.37 Å.", "relaxation_energy_eV": {"HSE06": 1.08, "DD-r²SCAN": 1.16, "HISS": 1.41, "r²SCAN": 0.88}, "phonon_energy_meV": {"HSE06": 33, "DD-r²SCAN": 34, "HISS": 35, "r²SCAN": 33}, "Huang_Rhys_factor": {"HSE06": 30.0, "DD-r²SCAN": 32.0, "HISS": 38.0, "r²SCAN": 24.0}}], "electron_capture": {"reaction": "O_N–N_i(-1) + e⁻ → O_N–N_i(-2)", "centre": "repulsive", "energy_released_eV": {"HSE06": 1.41, "DD-r²SCAN": 1.64, "HISS": 1.93, "r²SCAN": 1.03}, "barrier_on_the_curves_eV": {"HSE06": 0.02, "DD-r²SCAN": 0.04, "HISS": 0.04, "r²SCAN": 0.01}, "Marcus's_barrier_eV": {"HSE06": 0.06, "DD-r²SCAN": 0.11, "HISS": 0.13, "r²SCAN": 0.03}, "emitted_light_eV": {"HSE06": 0.32, "DD-r²SCAN": 0.48, "HISS": 0.52, "r²SCAN": 0.15}, "absorbed_light_that_frees_the_carrier_eV": {"HSE06": 2.19, "DD-r²SCAN": 2.45, "HISS": 2.85, "r²SCAN": 1.64}, "doubts_on_the_cross_section": "With the coupling at O_N–N_i(-1) instead, HSE06 gives 1.3e-18 cm².", "direct_multiphonon_cross_section_at_300_K_cm²": {"HSE06": 1.6e-17, "DD-r²SCAN": 9.2e-18, "HISS": 1e-17, "r²SCAN": 2.1e-17}, "its_range_among_the_hybrids_in_decades": 0.2, "in_HSE06": {"coupling_eV_per_u½Å": 0.011, "coupling_taken_at": "O_N–N_i(-2)", "Sommerfeld_factor_at_300_K": 0.034, "coefficient_at_300_K_cm³_per_s": 4.1e-10, "cross_section_cm²": {"150 K": 5.4e-18, "450 K": 2.4e-17}, "its_activation_energy_near_300_K_eV": 0.03}}, "hole_capture": {"reaction": "O_N–N_i(-2) + h⁺ → O_N–N_i(-1)", "centre": "attractive", "energy_released_eV": {"HSE06": 1.8, "DD-r²SCAN": 2.05, "HISS": 2.13, "r²SCAN": 1.34}, "barrier_rests_on_an_extended_curve_in": "HSE06, DD-r²SCAN and r²SCAN", "barrier_on_the_curves_eV": {"HSE06": "0.4 to 0.6, by where the extension begins", "DD-r²SCAN": "0.5 to 0.9, by where the extension begins", "HISS": "not found, as the level stops moving", "r²SCAN": "0.2 to 0.4, by where the extension begins"}, "Marcus's_barrier_eV": {"HSE06": 0.2, "DD-r²SCAN": 0.29, "HISS": 0.2, "r²SCAN": 0.12}, "emitted_light_eV": {"HSE06": 1.02, "DD-r²SCAN": 1.24, "HISS": 1.21, "r²SCAN": 0.72}, "its_width_at_0_K_eV": {"HSE06": 0.37, "DD-r²SCAN": 0.36, "HISS": 0.38, "r²SCAN": 0.33}, "absorbed_light_that_frees_the_carrier_eV": {"HSE06": 2.89, "DD-r²SCAN": 3.21, "HISS": 3.54, "r²SCAN": 2.21}, "no_cross_section": "The curves give none."}, "agreement_between_methods": {"the_level_lies": {"in the gap's upper half": "HSE06, DD-r²SCAN, HISS and r²SCAN"}, "the_electron's_capture_is": {"inverted": "HSE06, DD-r²SCAN, HISS and r²SCAN"}, "the_hole's_capture_is": {"inverted": "HSE06, DD-r²SCAN, HISS and r²SCAN"}, "range_of_λ_among_the_hybrids_as_percent_of_its_mean": 23}, "atoms_in_HSE06": {"orbital_that_takes_the_carrier": "By Löwdin's projections at x = 0.5 and one k-point, which can make like atoms differ, it has 46% on O1 (mostly p), 25% on N1 (mostly p) and 9% on N4 (mostly p), and 2% on the half of the atoms that is furthest from the defect.", "bonds_and_near_distances_that_change_most_Å_from_-1_to_-2": ["O1–N1 2.22 → 2.50", "Ga3–O1 1.989 → 1.881", "Ga1–N7 1.960 → 2.041", "Ga2–N8 1.960 → 2.040", "Ga2–N1 2.095 → 2.019", "Ga1–N1 2.093 → 2.017", "Ga5–N4 1.920 → 1.855"], "columns": "atom | place at x = 0, in Å from the defect's middle | move to x = 1, in Å | moments at x = 0 and 1, in μB | Bader charges likewise", "nearest_atoms": ["O1 | 0.00 0.00 0.00 | 0.00 -0.16 0.16 | 0.48 0.00 | -1.08 -1.41", "Ga1 | -1.64 0.70 -0.60 | 0.14 0.00 0.01 | 0.01 0.00 | 1.76 1.76", "Ga2 | 1.64 0.70 -0.60 | -0.14 0.00 0.01 | 0.01 0.00 | 1.76 1.76", "Ga3 | 0.00 -1.88 -0.66 | 0.00 -0.01 0.07 | 0.01 0.00 | 1.75 1.76", "N1 | 0.00 1.75 -1.36 | 0.00 0.04 -0.02 | 0.31 0.00 | -1.51 -1.69", "N2 | -1.73 0.80 1.42 | 0.00 0.02 0.02 | 0.00 0.00 | -1.66 -1.66", "N3 | 1.73 0.81 1.42 | 0.00 0.02 0.02 | 0.00 0.00 | -1.66 -1.66", "N4 | 0.00 -2.02 1.36 | 0.00 -0.14 0.08 | 0.06 0.00 | -1.64 -1.66", "N5 | 1.72 -1.15 -1.36 | -0.02 0.00 -0.01 | 0.00 0.00 | -1.69 -1.70", "N6 | -1.72 -1.15 -1.37 | 0.02 0.00 -0.01 | 0.00 0.00 | -1.69 -1.69", "Ga4 | 0.00 1.61 1.91 | 0.00 0.00 0.00 | 0.00 0.00 | 1.70 1.70", "N7 | -3.20 1.67 -1.27 | 0.04 -0.01 0.01 | 0.00 0.00 | -1.68 -1.68", "N8 | 3.20 1.67 -1.27 | -0.04 -0.01 0.02 | 0.00 0.00 | -1.68 -1.68", "Ga5 | 0.00 -3.84 1.96 | 0.00 -0.08 0.05 | 0.01 0.00 | 1.68 1.68"]}, "curves_in_HSE06": {"columns": "x | Q in u½Å | the cell's energy in eV above its own minimum, of O_N–N_i(-1) | of O_N–N_i(-2). Brackets mark a point that the curve leaves out, as one charge's electrons are changing their state there or before it, and a dash one that wasn't obtained.", "points": ["-1.70 | -4.49 | 2.584 | –", "-1.27 | -3.38 | 1.416 | (4.451)", "-0.86 | -2.29 | 0.619 | 3.251", "-0.45 | -1.18 | 0.156 | 1.980", "0.00 | 0.00 | 0.000 | 0.941", "0.25 | 0.66 | 0.045 | 0.527", "0.50 | 1.32 | 0.173 | 0.233", "0.75 | 1.99 | 0.375 | 0.058", "1.00 | 2.65 | 0.638 | 0.000", "1.39 | 3.67 | (1.058) | 0.140", "1.80 | 4.77 | – | 0.603", "2.21 | 5.87 | – | 1.407", "2.64 | 7.00 | – | 2.612"]}, "host_crystal": {"primitive_cell_Å": ["3.1839 0.0000 0.0000", "-1.5920 2.7574 0.0000", "0.0000 0.0000 5.1846"], "supercell_matrix": [[3, -1, 1], [-2, -3, 2], [1, -2, -2]], "nearest_image_Å": 12.6, "means_over_directions_in_r²SCAN": {"optical_permittivity": 5.43, "static_permittivity": 9.95, "mean_longitudinal_optical_phonon_meV": 91}, "masses_of_one_band_and_valley_in_HSE06": {"electron": {"density_of_states": 0.2, "harmonic_mean": 0.2}, "hole": {"density_of_states": 1.4, "harmonic_mean": 0.51}}}, "notes_on_the_results": {"notes_with_values_in_HSE06_unless_they_name_another_method": ["This O_N–N_i(-1) lies 0.24 eV above the lowest that was found at that charge, and so is metastable. The level between the two charges' lowest states is at 2.04 eV from the valence band's edge.", "In O_N–N_i(-1), O has left its site.", "O_N–N_i(-1) is never the lowest charge if another defect of the same atoms counts at -2 (a negative U), by at least 0.77 eV: 0 and -2 are equal at 2.81 eV from the valence band's edge.", "In O_N–N_i(-2), O has left its site.", "In HISS the level stops moving along the line before it reaches the valence band. An excited state, which an extended curve may follow, or other motions could still take it there, so this doesn't show that holes are captured slowly."]}, "run_times": ["HSE06 relaxation and search for lower electronic states in our DFT code, 4 runs (157 atoms): 22 to 52 s each on one H100.", "HSE06 in our DFT code: both charges' relaxations, the points of both curves, and the searches for lower electronic states (157 atoms): 205 s on one H100.", "HSE06 relaxation of the perfect supercell, and band edges in the primitive cell, in our DFT code (156 atoms): 16 s on one H200.", "HSE06 electron–phonon couplings with the band edges in our DFT code (157 atoms): 136 s on one H100.", "DD-r²SCAN in our DFT code: both charges' relaxations, the points of both curves, and the searches for lower electronic states (157 atoms): 243 s on one H100.", "DD-r²SCAN relaxation of the perfect supercell, and band edges in the primitive cell, in our DFT code (156 atoms): 14 s on one H200.", "HISS in our DFT code: both charges' relaxations, the points of both curves, and the searches for lower electronic states (157 atoms): 245 s on one H100.", "HISS relaxation of the perfect supercell, and band edges in the primitive cell, in our DFT code (156 atoms): 27 s on one H200.", "r²SCAN in our DFT code: both charges' relaxations, the points of both curves, and the searches for lower electronic states (157 atoms): 938 s on 32 vCPUs (Intel Xeon 6975P-C).", "r²SCAN relaxation of the perfect supercell, and band edges in the primitive cell, in our DFT code (156 atoms): 72 s on 32 vCPUs (Intel Xeon)."]}